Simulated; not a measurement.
{"formula": "ScVGe", "space_group": "I4/mmm", "property": "magnetic ground state among collinear orders", "method": {"name": "r²SCAN", "program": "dft", "known_error": "On metals of V to Ni other than oxides and halides in our tests, it told rightly whether a magnet has a net moment or is an antiferromagnet in 82 of 96, made strong magnets' net moments 14% too large on average, and gave moments to 13 of 22 that have no magnetic order. Its competing phases and elements may have used any of our builds. Put on one zero, their energies agreed within 0.13 meV per atom in nine of ten, but about one magnetic run in fifty ended in another state."}, "notes": ["The moments are spins alone, and a site's is that within a sphere whose radius is about 0.4 of its atom's shortest bond.", "Plain r²SCAN's moments in the antiferromagnetic metals that we tested were about right where the measured ones are large, but 1 to 2 μB too high where those are about 2 μB or less. Plain r²SCAN also gives moments, small or large, to many metals that have no magnetic order.", "r²SCAN's large moments on V made several metals' volumes over 5% too large in our tests."], "caution": "Some of these results are doubtful; see the notes after them.", "values": {"magnetic_order": "antiferromagnetic", "kind_of_order_is_decided_in_this_method": true, "net_moment_μB_per_formula_unit": 0.0, "site_moments_μB": {"V": [1.81, -1.81]}, "list_of_orders": [{"order": "the ground state's order (spins opposed in all of the V–V pairs at 2.73 Å and none at 7.14 Å)", "energy_meV_per_magnetic_atom": -246}, {"order": "spins opposed in all of the V–V pairs at 2.73 Å and all at 7.14 Å", "energy_meV_per_magnetic_atom": -228}, {"order": "spins opposed in half of the V–V pairs at 2.73 Å and all at 7.14 Å", "energy_meV_per_magnetic_atom": -186}, {"order": "spins opposed in half of the V–V pairs at 2.73 Å and half at 7.14 Å", "energy_meV_per_magnetic_atom": -90}, {"order": "parallel spins (0.2 μB on V)", "energy_meV_per_magnetic_atom": 0}]}, "structure": {"cell": {"a": 3.858, "c": 14.304}, "sites": [["Sc", "4e", 0, 0, 0.1692], ["V", "4c", 0, 0.5, 0], ["Ge", "4e", 0, 0, 0.3696]], "relaxed_in": "r²SCAN", "starting_structure": "a calculated one, made by putting other elements into a structure from the Materials Project or the Crystallography Open Database and relaxing it with the learned potential PET-OMat"}, "ground_state": {"method": "r²SCAN", "program": "dft", "energy_above_hull_meV_per_atom": 0}, "notes_on_the_results": {"notes": ["By their coarse meshes of k-points, the list's energies can be several meV off.", "Spins are opposed in all of the V–V pairs at 2.73 Å and in none at 3.86 Å. The spins form alternating (100) layers, 1.9 Å apart.", "This is the lowest state found from 18 collinear starts. The list's distances and energies, per V, are from rougher runs with fewer k-points, on one structure close to the final one. With the two compared states relaxed and with the full k-points, this state lies 160 meV per V below parallel spins. The list leaves out further states, from +26 up."]}}